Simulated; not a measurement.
{"formula": "La4Zn2S", "space_group": "C2/m", "property": "orbital make-up of the electronic states", "method": {"name": "r²SCAN, with Löwdin's projections of the states", "program": "our DFT code", "known_error": "In our tests on 61 crystals, our DFT code and VASP agreed within 0.05 eV on a centre and 1 point on a share nine times in ten, but another choice of orbitals often changes a share by 10 to 60% of itself, and typically moves a centre by 0.1 eV, or by 0.3 for an early metal's d and 0.7 for a metal's p."}, "notes": ["Our DFT code projects the states on free atoms' orbitals, made orthogonal by Löwdin's method, and our own script averages over energy, so counts and shares are approximate.", "A shell's centre is the mean energy of the middle 80% of its filled states, over all its element's atoms, and its marks are the means around their 10% and 90% points. Its count includes its share of the bonds, so a formally empty shell has one too.", "In our tests against measurement (in arXiv:1505.05245 and arXiv:2007.11150), r²SCAN put the d states of Zn and Cd 1.6 to 3.2 eV too high.", "Energies are from the Fermi level, and states are counted down to −12 eV, or −17 for La 5d, Zn 3d and S 3p. A shell may have gaps between its marks, so its centre is a mean and needn't be a level. Weight in a distant band can pull a mark far out, and the centre too.", "Densities of states are of both spins, and are converged to about 5%, except beside narrow peaks and in dips. Those at the Fermi level are averaged over about 0.1 eV, so beside a steep edge they take in its tail.", "The rest of the states lies in shells that aren't named, such as most elements' outer s, or in no orbital, as between the atoms. Most metals' empty p shells aren't projected on, so their neighbours' counts and shares take in part of that weight.", "The d shell of La is wide enough to take in part of the neighbours' states, so its weight in the filled states and at the Fermi level can be too high.", "The f shell of La is empty in the free atom, so its count is mixed in from other states, and its weight in the filled states and at the Fermi level depends much on the projection."], "caution": "The crystal's structure or ground state is in some doubt; see the notes after the results.", "structure": {"cell": {"a": 13.605, "b": 4.163, "c": 9.015, "beta": 125.69}, "sites": [["La", "4i", 0.092, 0, 0.385], ["La", "4i", 0.3287, 0, 0.9179], ["Zn", "4i", 0.3908, 0, 0.3292], ["S", "2a", 0, 0, 0]], "relaxed_in": "r²SCAN", "starting_structure": "a calculated one from the Alexandria database"}, "values": {"filled_shells": {"La 5d": {"electrons_per_atom": 2.3, "centre_eV": -1.51, "lower_mark_eV": -4.8, "upper_mark_eV": -0.2}, "La 4f": {"electrons_per_atom": 0.1, "centre_eV": -1.43, "lower_mark_eV": -4.6, "upper_mark_eV": -0.1}, "Zn 3d": {"electrons_per_atom": 9.9, "centre_eV": -7.13, "lower_mark_eV": -7.3, "upper_mark_eV": -7.0}, "S 3p": {"electrons_per_atom": 4.4, "centre_eV": -4.44, "lower_mark_eV": -4.8, "upper_mark_eV": -3.7}}, "states_at_the_fermi_level_per_eV_per_atom": 0.8, "mean_states_per_eV_per_atom_in_ranges_from_the_fermi_level": {"−1.5 to 0 eV": 0.87, "−0.3 to 0 eV": 0.79, "0 to 0.3 eV": 0.94, "0 to 1.5 eV": 1.09}, "shares_at_the_fermi_level_percent": {"La 5d": 72, "La 4f": 7, "S 3p": 1, "the rest": 20}, "states_at_the_fermi_level_per_eV_per_atom_of_its_element": {"La 5d": 1.0, "La 4f": 0.096, "Zn 3d": 0.011, "S 3p": 0.044}}, "ground_state": {"method": "r²SCAN", "program": "our DFT code", "energy_above_hull_meV_per_atom": 69, "magnetic_order": "antiferromagnetic", "kind_of_order_is_decided_in_this_method": false}, "notes_on_the_results": {"notes": ["Within 1.5 eV of the Fermi level the density of states, per eV and atom and averaged over about 0.1 eV, is highest (1.78) at the upper end of that range. Within 1.5 eV of the Fermi level it is lowest (0.34) at −1.45 eV.", "The remaining notes are on the crystal's structure and ground state.", "The magnetic order is undecided, since the lowest states are too close to rank with confidence. Only some starts reach its moments, and DFT often gives such a metal moments that the real one lacks, so this one's may not be real."]}, "run_times": {"this_property": ["Our DFT code, r²SCAN single point with density of states, 2 runs (14 atoms, 243 k-points, 1,445-point k-mesh for the density of states, spin-polarised): 3.7 to 4.4 min each on 16 vCPUs (AMD EPYC)."]}}